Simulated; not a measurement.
{"formula": "Y2RuAuAl4", "space_group": "Amm2", "property": "electric field gradients and quadrupole couplings", "method": {"name": "r²SCAN", "program": "dft", "known_error": "These runs use's own PAW data, which differ from the ground state's."}, "notes": ["The gradients are for atoms at rest. Vzz is the tensor's principal value of largest size. A coupling is the size of eQVzz/h, for the isotope's tabulated quadrupole moment Q (Stone, IAEA, INDC(NDS)-0833, 2021). A site's number counts its element's sites in the structure's order.", "Spin–orbit coupling is left out, which can move the gradients at and beside Au. In our tests it moved some heavy elements' by next to nothing, and Bi's in Bi₂Se₃ by over half."], "caution": "Some of these results are doubtful; see the notes after them.", "structure": {"cell": {"a": 7.098, "b": 4.21, "c": 10.355}, "sites": [["Y", "2a", 0, 0, 0], ["Y", "2b", 0.5, 0, 0.1343], ["Ru", "2a", 0, 0, 0.2775], ["Au", "2b", 0.5, 0, 0.8505], ["Al", "4c", 0.1885, 0, 0.7156], ["Al", "4c", 0.299, 0, 0.4151]], "relaxed_in": "r²SCAN", "starting_structure": "a calculated one from the Open Quantum Materials Database"}, "values": {"sites": {"Y1": {"Vzz_1e21_V_per_m2": -10.5, "asymmetry": 0.66}, "Y2": {"Vzz_1e21_V_per_m2": -5.97, "asymmetry": 0.79}, "Ru": {"Vzz_1e21_V_per_m2": -1.17, "asymmetry": 0.41, "isotope": "101Ru", "quadrupole_coupling_size_MHz": 13.0, "highest_NQR_line_MHz": 3.77}, "Au": {"Vzz_1e21_V_per_m2": 19.9, "asymmetry": 0.05, "Vzz_axis": "along a", "isotope": "197Au", "quadrupole_coupling_size_MHz": 263, "highest_NQR_line_MHz": 132}, "Al1": {"Vzz_1e21_V_per_m2": 2.61, "asymmetry": 0.51, "isotope": "27Al", "quadrupole_coupling_size_MHz": 9.26, "highest_NQR_line_MHz": 2.65}, "Al2": {"Vzz_1e21_V_per_m2": -1.87, "asymmetry": 0.83, "isotope": "27Al", "quadrupole_coupling_size_MHz": 6.63, "highest_NQR_line_MHz": 1.8}}}, "ground_state": {"method": "r²SCAN", "program": "dft", "energy_above_hull_meV_per_atom": 83, "magnetic_order": "none"}, "notes_on_the_results": {"notes": ["By Löwdin's projections in the DFT code, Au's d orbitals hold 9.49 electrons, and dxy + dx²−y² − (dxz + dyz)/2 − dz² is 0.00, with z along the axis of Vzz. These counts move charge from anions to cations, so they compare only between sites with like neighbours, and to about 0.03 electron. A positive imbalance makes Vzz more positive, but uneven p orbitals, which aren't counted, often outweigh it.", "The gradient at Au is less sure than the known error says. Those of linear gold(I) were 11 to 38% too small, and those of square-planar gold(III) up to 1.9 mm/s off, most of all where the measured one is near zero.", "At Y1, Y2, Ru, Al1 and Al2, a coarser mesh of k-points may change the gradient by up to a quarter, or by 0.04 × 10²¹ V/m² where it is small.", "Where the asymmetry is near 1, Vzz's sign and axis say little."]}, "run_times": {"this_property": ["r²SCAN single point with electric field gradients (8 atoms, 2,700 k-points): 1.9 min on 4 vCPUs (Intel Xeon).", "r²SCAN single point with electric field gradients on a coarser k-mesh as a check (8 atoms, 1,344 k-points): 74 s on 4 vCPUs (Intel Xeon).", "r²SCAN single point (8 atoms, 576 k-points): 23 s on 4 vCPUs (AMD EPYC).", "Together these used 14 vCPU-minutes."]}}